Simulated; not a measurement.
{"formula": "TaMo2B4", "space_group": "Immm", "property": "electric field gradients and quadrupole couplings", "method": {"name": "r²SCAN", "program": "dft", "known_error": "In our tests on 74 crystals, 83 quadrupole couplings of various elements lay typically 10% from the measured ones, and within 25% four times in five, though small ones can be far off."}, "notes": ["The gradients are for atoms at rest. Vzz is the tensor's principal value of largest size. A coupling is the size of eQVzz/h, for the isotope's tabulated quadrupole moment Q (Stone, IAEA, INDC(NDS)-0833, 2021). A site's number counts its element's sites in the structure's order.", "Spin–orbit coupling is left out, which can move the gradients at and beside Ta. In our tests it moved some heavy elements' by next to nothing, and Bi's in Bi₂Se₃ by over half."], "caution": "Some of these results are doubtful; see the notes after them.", "values": {"sites": {"Ta": {"Vzz_1e21_V_per_m2": 6.24, "asymmetry": 0.02, "isotope": "181Ta", "quadrupole_coupling_size_MHz": 478, "highest_NQR_line_MHz": 103}, "Mo": {"Vzz_1e21_V_per_m2": 3.25, "asymmetry": 0.24, "isotope": "95Mo", "quadrupole_coupling_size_MHz": 1.73, "highest_NQR_line_MHz": 0.513}, "B1": {"Vzz_1e21_V_per_m2": -0.16, "asymmetry": 0.59, "Vzz_axis": "along b", "isotope": "11B", "quadrupole_coupling_size_MHz": 0.155, "highest_NQR_line_MHz": 0.082}, "B2": {"Vzz_1e21_V_per_m2": -0.14, "asymmetry": 0.63, "Vzz_axis": "along b", "isotope": "11B", "quadrupole_coupling_size_MHz": 0.136, "highest_NQR_line_MHz": 0.072}}}, "structure": {"cell": {"a": 3.086, "b": 3.192, "c": 13.914}, "sites": [["Ta", "2a", 0, 0, 0], ["Mo", "4j", 0.5, 0, 0.1853], ["B", "4i", 0, 0, 0.4344], ["B", "4j", 0.5, 0, 0.3658]], "relaxed_in": "r²SCAN", "starting_structure": "a calculated one, made by putting other elements into a structure from the Materials Project or the Crystallography Open Database and relaxing it with the learned potential PET-OMat"}, "ground_state": {"method": "r²SCAN", "program": "dft", "energy_above_hull_meV_per_atom": 17, "magnetic_order": "none"}, "notes_on_the_results": {"notes": ["By Löwdin's projections, B1's p orbital along the axis of Vzz holds 0.93 electrons, and the two across it 0.85 each on average; B2's p orbital along the axis of Vzz holds 0.90 electrons, and the two across it 0.85 each on average. These counts move charge from anions to cations, so they compare only between sites with like neighbours, and to about 0.03 electron. In our tests an imbalance of under 0.2 electron followed the gradient poorly.", "At Ta and Mo, a coarser mesh of k-points may change the gradient by up to a quarter, or by 0.04 × 10²¹ V/m² where it is small."]}, "run_times": {"this_property": ["r²SCAN single point with electric field gradients, 2 runs (7 atoms): 8 s (2,700 k-points) and 11 s (6,561 k-points) on 16 vCPUs (AMD EPYC).", "r²SCAN single point (7 atoms, 1,280 k-points): 16 s on 4 vCPUs (AMD EPYC).", "Together these used 6.1 vCPU-minutes."]}}